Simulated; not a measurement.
{"formula": "Hf3Ti3NiSb2", "space_group": "P-62m", "property": "Mössbauer parameters", "of": {"nucleus": "121Sb"}, "method": {"name": "r²SCAN", "program": "dft", "known_error": "In our tests its isomer shifts missed 16 measured ones by 0.5 mm/s on average, and its quadrupole couplings missed 83 measured ones of various elements, three of them Sb's, by 10% in the median."}, "notes": ["The parameters are for atoms at rest. Velocities are for the γ ray of 37.13 keV. The coupling is eQVzz, for the ground level's tabulated quadrupole moment Q of −543 mb (Stone, IAEA, INDC(NDS)-0833, 2021).", "The hyperfine field rests on the calculated magnetic order, leaves out its orbital and dipolar parts, and isn't given as a value. At Sb in Pd₂MnSb it was 15% too large (Phys. Rev. C 13, OSTI 7362589).", "The isomer shift is against InSb, from the density at the nucleus by a straight line that is fitted to the measured shifts of 16 sites. In our tests that line put InSb itself at +0.47 mm/s, and not at zero. How well it ranks similar crystals hasn't been tested.", "Spin–orbit coupling is left out, which can move the gradients at and beside Hf and Sb. In our tests it moved some heavy elements' by next to nothing, and Bi's in Bi₂Se₃ by over half.", "The gradients are those of the magnetic state, whose order, uneven filling of the orbitals or slight distortion can give a site a gradient or an asymmetry that the structure's symmetry forbids."], "caution": "The crystal's structure or ground state is in some doubt; see the notes after the results.", "structure": {"cell": {"a": 7.348, "c": 3.655}, "sites": [["Hf", "3f", 0.3897, 0, 0], ["Ti", "3g", 0.7688, 0, 0.5], ["Ni", "1a", 0, 0, 0], ["Sb", "2d", "1/3", "2/3", 0.5]], "relaxed_in": "r²SCAN", "starting_structure": "a calculated one from the Open Quantum Materials Database"}, "values": {"sites": {"Sb": {"isomer_shift_mm_per_s": 2.45, "quadrupole_coupling_mm_per_s": 0.74, "Vzz_1e21_V_per_m2": -1.69, "asymmetry": 0.16, "Vzz_axis": "along c", "contact_hyperfine_field_T": null}}}, "ground_state": {"method": "r²SCAN", "program": "dft", "energy_above_hull_meV_per_atom": 0, "magnetic_order": "antiferromagnetic", "kind_of_order_is_decided_in_this_method": false}, "notes_on_the_results": {"notes": ["At Sb the calculation gives a contact hyperfine field of size 1.2 T.", "By Löwdin's projections, Sb's valence shell holds 1.43 s and 3.79 p electrons, of which the p orbital along the axis of Vzz holds 1.25 electrons, and the two across it 1.27 each on average. These counts move charge from anions to cations, so they compare only between sites with like neighbours, and to about 0.03 electron. In our tests an imbalance of under 0.2 electron followed the gradient poorly. In a few test crystals an s electron was worth about −19 mm/s of shift, and a p electron +1.", "The remaining notes are on the crystal's structure and ground state.", "The magnetic order is undecided, since the lowest states are too close to rank with confidence. Only some starts reach its moments, and DFT often gives such a metal moments that the real one lacks, so this one's may not be real."]}, "run_times": {"this_property": ["r²SCAN single point with electric field gradients, 2 runs (18 atoms, spin-polarised): 93 s (245 k-points) and 3.6 min (576 k-points) on 16 vCPUs (AMD EPYC).", "r²SCAN single point (18 atoms, 512 k-points, spin-polarised): 4.1 min on 16 vCPUs (AMD EPYC).", "Together these used 2.5 vCPU-hours."]}}